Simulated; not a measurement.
{"material": "HfSi on H-terminated diamond(001)", "family": "contacts to diamond", "design": {"semiconductor": "diamond", "face": "(001)", "contact": "HfSi", "termination": "H"}, "name": "HfSi on H-terminated diamond(001)", "semiconductor": "diamond", "semiconductor_face": "(001)", "contact": "HfSi", "contact_structure": "FeB type", "contact_space_group": "Pnma", "spin": "none, so any magnetic order is left out", "terminating_element": "H", "segregated_element": null, "method": "Periodic cells of alternating semiconductor and contact, each with two interfaces and its own orientation of the contact, which takes the strain. The learned potential PET-MAD chose each cell's endings and arrangement. Our DFT code then relaxed all but the semiconductor's middle in r²SCAN (PAW, 480 eV). A barrier joins r²SCAN's Fermi level to the bulk's HSE06 band edges through the electrostatic potential in that middle, with spin–orbit coupling in the valence edge. It and the interface energy are means of the cell's two interfaces. The interface energy is against the bulk semiconductor and the strained contact, whose strain energy is the learned potential's, at the chemical potentials given, which are in the middle of any range that is left free, and against the pure element for any added atoms. That with no reservoir has each cell at the potentials that favour it least, of those that the two crystals allow. A relaxation has settled once its forces are under 0.12 eV/Å and the next step promises under 0.03 eV, or once they are under 0.35 eV/Å and two steps have gained under 0.03 eV.", "check_against_measurements": {"summary": "This method failed its comparison with measurements on such contacts. Against published hole barriers of 38 contacts on bare or terminated diamond, it was 0.62 eV off (root mean square), and 0.31 eV too high on average. The difference between two contacts or terminations was 0.66 eV off, which ties with the 0.67 eV of predicting none. Compounds and interface energies are unchecked. That comparison came before terminated faces were made to keep their order, and a rerun of most of those cases was no better. The calculated gap is 5.30 eV, against a measured 5.47 (as quoted by Baumann and Nemanich, Journal of Applied Physics 83, 2072, 1998). So these values are this method's, and aren't known to be a real contact's.", "properties": {}}, "notes": ["every interface is clean and at 0 K; the search lets the outer 3 to 4 Å of each crystal mix, which for a reactive metal can take up most or all of the contact, as that may be only 11 Å thick", "the search is short and can miss the lowest arrangement, and the barriers have no image lowering or band bending", "the k-mesh is shifted to leave out the zone's centre, so states at a band's very edge aren't sampled; a negative barrier means that the Fermi level lies in the band, and its size is rough", "VASP supplied the band edges' small steps from the k-mesh to the true extrema, and the spin–orbit shift", "each face has one terminating atom for each of its outer atoms, and the search favoured arrangements that keep that layer on it under the contact"], "caution": "Some of these results are doubtful; see the notes after them.", "electron_barrier_eV": 4.67, "hole_barrier_eV": 0.63, "hse06_band_gap_eV": 5.3, "interface_energy_J_per_m2": 2.22, "interface_energy_with_no_reservoir_J_per_m2": 2.4, "values_are": "means over the cells", "cells_without_a_result": 0, "barrier_standard_error_eV": 0.27, "barrier_standard_error_is": "from these cells' scatter", "chemical_potentials_against_the_elements_eV": {"C": 0.0, "Hf": -0.86, "Si": -0.86}, "cells": [{"contact_face": "(100)", "contact_strains_percent": [0.1, -3.6], "area_angstrom2": 38.0, "formula": "C120H12Hf16Si18", "electron_barrier_eV": 4.94, "hole_barrier_eV": 0.35, "interface_energy_J_per_m2": 2.47, "k_mesh": [6, 4, 1], "largest_force_eV_per_angstrom": 0.169, "relaxation_settled": true, "thickest_mixed_layer_angstrom": 0.0, "contact_atoms": 34, "contact_atoms_over_3.6_angstrom_from_the_semiconductors": 34, "structure_from_the_learned_potential": {"lattice_angstrom": [[5.035, 0.0, 0.0], [0.0, 7.553, 0.0], [-2.359, 3.052, 38.439]], "species": ["Hf", "Hf", "Hf", "Hf", "Si", "Si", "Si", "H", "H", "H", "H", "H", "H", "C", "C", "C", "C", "C", "C", "C", "C", "C", "C", "C", "C", "C", "C", "C", "C", "C", "C", "C", "C", "C", "C", "C", "C", "C", "C", "C", "C", "C", "C", "C", "C", "C", "C", "C", "C", "C", "C", "C", "C", "C", "C", "C", "C", "C", "C", "C", "C", "C", "C", "C", "C", "C", "C", "C", "C", "C", "C", "C", "C", "C", "C", "C", "C", "C", "C", "C", "C", "C", "C", "C", "C", "C", "C", "C", "C", "C", "C", "C", "C", "C", "C", "C", "C", "C", "C", "C", "C", "C", "C", "C", "C", "C", "C", "C", "C", "C", "C", "C", "C", "C", "C", "C", "C", "C", "C", "C", "C", "C", "C", "C", "C", "C", "C", "C", "C", "C", "C", "C", "C", "H", "H", "H", "H", "H", "H", "Si", "Si", "Si", "Hf", "Hf", "Hf", "Hf", "Si", "Si", "Si", "Si", "Hf", "Hf", "Hf", "Hf", "Si", "Si", "Si", "Si", "Hf", "Hf", "Hf", "Hf", "Si", "Si", "Si", "Si"], "cartesian_positions_angstrom": [[0.26, 3.965, -15.052], [0.3, 0.191, -14.846], [2.741, 2.219, -13.98], [2.741, 5.711, -13.98], [0.194, 2.088, -12.987], [0.198, 5.843, -12.993], [1.426, 3.965, -12.425], [3.812, 1.263, -9.832], [1.234, 1.266, -9.825], [3.801, 6.288, -9.832], [3.812, 3.773, -9.829], [1.258, 3.78, -9.816], [1.245, 6.28, -9.823], [4.232, 1.257, -8.826], [0.814, 1.258, -8.818], [4.236, 3.773, -8.823], [4.23, 6.29, -8.827], [0.82, 3.774, -8.817], [0.816, 6.288, -8.82], [3.872, 2.517, -8.013], [1.167, 2.515, -8.009], [1.169, 5.031, -8.007], [3.872, 5.03, -8.013], [3.874, 7.549, -8.015], [1.168, -0.003, -8.009], [2.524, 7.552, -7.201], [2.521, 5.036, -7.202], [2.521, 2.516, -7.204], [0.001, -0.002, -7.026], [5.036, 2.515, -7.024], [5.034, 5.032, -7.021], [2.522, 1.26, -6.278], [2.522, 3.776, -6.28], [2.522, 6.293, -6.275], [5.034, 3.773, -6.172], [5.036, 6.294, -6.172], [0.0, 1.254, -6.173], [3.762, 3.776, -5.335], [1.274, 3.776, -5.342], [3.764, 1.257, -5.332], [1.276, 1.259, -5.339], [1.275, 6.293, -5.338], [3.766, 6.294, -5.333], [3.764, 2.518, -4.448], [1.272, 2.519, -4.451], [1.274, -0.001, -4.451], [3.766, 5.035, -4.448], [1.271, 5.034, -4.451], [3.761, 7.552, -4.446], [2.518, 0.0, -3.561], [2.518, 2.518, -3.561], [2.518, 5.036, -3.561], [0.0, 0.0, -3.561], [0.0, 2.518, -3.561], [0.0, 5.036, -3.561], [2.518, 1.259, -2.67], [2.518, 3.777, -2.67], [2.518, 6.294, -2.67], [0.0, 1.259, -2.67], [0.0, 3.777, -2.67], [5.036, 6.294, -2.67], [3.777, 6.294, -1.78], [3.777, 1.259, -1.78], [3.777, 3.777, -1.78], [1.259, 6.294, -1.78], [1.259, 1.259, -1.78], [1.259, 3.777, -1.78], [3.777, 7.553, -0.89], [3.777, 2.518, -0.89], [3.777, 5.036, -0.89], [1.259, 7.553, -0.89], [1.259, 2.518, -0.89], [1.259, 5.036, -0.89], [0.0, 5.036, 0.0], [0.0, 0.0, 0.0], [0.0, 2.518, 0.0], [2.518, 5.036, 0.0], [2.518, 0.0, 0.0], [2.518, 2.518, 0.0], [0.0, 6.294, 0.89], [0.0, 1.259, 0.89], [0.0, 3.777, 0.89], [2.518, 6.294, 0.89], [2.518, 1.259, 0.89], [2.518, 3.777, 0.89], [1.259, 3.777, 1.78], [1.259, 6.294, 1.78], [1.259, 1.259, 1.78], [3.777, 3.777, 1.78], [3.777, 6.294, 1.78], [3.777, 1.259, 1.78], [1.259, 5.036, 2.67], [1.259, 7.553, 2.67], [1.259, 2.518, 2.67], [3.777, 5.036, 2.67], [3.777, 7.553, 2.67], [3.777, 2.518, 2.67], [2.518, 2.518, 3.561], [2.518, 5.036, 3.561], [2.518, 0.0, 3.561], [5.036, 2.518, 3.561], [5.036, 5.036, 3.561], [5.036, 0.0, 3.561], [5.026, 3.777, 4.448], [5.026, 1.256, 4.449], [5.029, 6.294, 4.449], [2.528, 6.295, 4.448], [2.527, 3.777, 4.452], [2.528, 1.26, 4.447], [1.257, 3.778, 5.294], [1.261, 6.295, 5.291], [1.26, 1.259, 5.29], [3.779, 3.777, 5.39], [3.776, 1.261, 5.387], [3.778, 6.297, 5.388], [1.258, 5.038, 6.142], [1.259, 2.517, 6.14], [1.262, 7.555, 6.142], [3.774, 2.519, 6.318], [3.78, 7.555, 6.316], [3.778, 5.037, 6.315], [2.424, 5.039, 7.127], [0.095, 5.036, 7.131], [2.421, 2.522, 7.128], [2.426, 7.556, 7.126], [0.097, 7.557, 7.13], [0.093, 2.519, 7.129], [0.446, 6.299, 7.943], [2.067, 1.262, 7.931], [2.067, 6.3, 7.94], [2.067, 3.781, 7.939], [0.451, 3.777, 7.939], [0.455, 1.263, 7.939], [2.505, 6.304, 8.939], [0.011, 6.301, 8.945], [5.053, 3.773, 8.941], [2.5, 3.779, 8.94], [2.489, 1.262, 8.94], [0.036, 1.266, 8.948], [3.051, 1.35, 11.475], [4.261, 3.235, 12.033], [4.267, 7.02, 12.032], [1.718, 3.09, 13.029], [1.721, 7.161, 13.028], [4.162, 5.127, 13.896], [4.203, 1.35, 14.101], [1.746, 1.35, 15.042], [1.741, 5.128, 14.846], [0.352, 3.276, 15.52], [0.354, 6.98, 15.52], [2.929, 3.278, 16.503], [2.933, 6.978, 16.507], [0.408, 1.349, 17.483], [0.427, 5.131, 17.481], [2.868, 1.352, 18.454], [2.873, 5.128, 18.476], [4.262, 3.239, 19.013], [4.268, 7.016, 19.035], [1.674, 3.238, 20.01], [1.693, 7.02, 20.008], [4.204, 1.388, 20.981], [4.207, 5.093, 20.985], [1.749, 1.389, 21.971], [1.749, 5.094, 21.97], [0.361, 3.241, 22.638], [0.358, 7.018, 22.45]]}, "structure_relaxed_in_r2scan": {"lattice_angstrom": [[5.035, 0.0, 0.0], [0.0, 7.553, 0.0], [-2.374, 3.056, 38.599]], "species": ["Hf", "Hf", "Hf", "Hf", "Si", "Si", "Si", "H", "H", "H", "H", "H", "H", "C", "C", "C", "C", "C", "C", "C", "C", "C", "C", "C", "C", "C", "C", "C", "C", "C", "C", "C", "C", "C", "C", "C", "C", "C", "C", "C", "C", "C", "C", "C", "C", "C", "C", "C", "C", "C", "C", "C", "C", "C", "C", "C", "C", "C", "C", "C", "C", "C", "C", "C", "C", "C", "C", "C", "C", "C", "C", "C", "C", "C", "C", "C", "C", "C", "C", "C", "C", "C", "C", "C", "C", "C", "C", "C", "C", "C", "C", "C", "C", "C", "C", "C", "C", "C", "C", "C", "C", "C", "C", "C", "C", "C", "C", "C", "C", "C", "C", "C", "C", "C", "C", "C", "C", "C", "C", "C", "C", "C", "C", "C", "C", "C", "C", "C", "C", "C", "C", "C", "C", "H", "H", "H", "H", "H", "H", "Si", "Si", "Si", "Hf", "Hf", "Hf", "Hf", "Si", "Si", "Si", "Si", "Hf", "Hf", "Hf", "Hf", "Si", "Si", "Si", "Si", "Hf", "Hf", "Hf", "Hf", "Si", "Si", "Si", "Si"], "cartesian_positions_angstrom": [[0.246, 3.961, -15.158], [0.28, 0.184, -14.974], [2.723, 2.18, -14.127], [2.724, 5.743, -14.125], [0.184, 2.084, -13.08], [0.179, 5.833, -13.08], [1.448, 3.959, -12.602], [3.803, 1.262, -9.844], [1.235, 1.262, -9.84], [3.806, 6.293, -9.837], [3.807, 3.776, -9.842], [1.242, 3.775, -9.828], [1.24, 6.294, -9.835], [4.226, 1.26, -8.836], [0.811, 1.26, -8.833], [4.227, 3.776, -8.833], [4.229, 6.295, -8.83], [0.811, 3.775, -8.823], [0.815, 6.296, -8.828], [3.869, 2.517, -8.023], [1.171, 2.516, -8.019], [1.169, 5.035, -8.019], [3.87, 5.035, -8.021], [3.871, 7.555, -8.023], [1.172, 0.003, -8.021], [2.522, 7.55, -7.213], [2.519, 5.035, -7.214], [2.52, 2.518, -7.213], [0.003, -0.001, -7.029], [5.036, 2.518, -7.03], [5.037, 5.035, -7.027], [2.519, 1.257, -6.289], [2.521, 3.776, -6.286], [2.52, 6.292, -6.284], [5.036, 3.776, -6.178], [5.036, 6.294, -6.177], [0.0, 1.259, -6.179], [3.765, 3.776, -5.338], [1.274, 3.775, -5.341], [3.763, 1.257, -5.341], [1.274, 1.258, -5.342], [1.273, 6.293, -5.34], [3.765, 6.294, -5.338], [3.763, 2.516, -4.451], [1.272, 2.516, -4.452], [1.273, -0.0, -4.452], [3.763, 5.035, -4.45], [1.272, 5.033, -4.451], [3.762, 7.553, -4.45], [2.518, 0.0, -3.561], [2.518, 2.518, -3.561], [2.518, 5.036, -3.561], [0.0, 0.0, -3.561], [0.0, 2.518, -3.561], [0.0, 5.036, -3.561], [2.518, 1.259, -2.67], [2.518, 3.777, -2.67], [2.518, 6.294, -2.67], [0.0, 1.259, -2.67], [0.0, 3.777, -2.67], [5.036, 6.294, -2.67], [3.777, 6.294, -1.78], [3.777, 1.259, -1.78], [3.777, 3.777, -1.78], [1.259, 6.294, -1.78], [1.259, 1.259, -1.78], [1.259, 3.777, -1.78], [3.777, 7.553, -0.89], [3.777, 2.518, -0.89], [3.777, 5.036, -0.89], [1.259, 7.553, -0.89], [1.259, 2.518, -0.89], [1.259, 5.036, -0.89], [0.0, 5.036, 0.0], [0.0, 0.0, 0.0], [0.0, 2.518, 0.0], [2.518, 5.036, 0.0], [2.518, 0.0, 0.0], [2.518, 2.518, 0.0], [0.0, 6.294, 0.89], [0.0, 1.259, 0.89], [0.0, 3.777, 0.89], [2.518, 6.294, 0.89], [2.518, 1.259, 0.89], [2.518, 3.777, 0.89], [1.259, 3.777, 1.78], [1.259, 6.294, 1.78], [1.259, 1.259, 1.78], [3.777, 3.777, 1.78], [3.777, 6.294, 1.78], [3.777, 1.259, 1.78], [1.259, 5.036, 2.67], [1.259, 7.553, 2.67], [1.259, 2.518, 2.67], [3.777, 5.036, 2.67], [3.777, 7.553, 2.67], [3.777, 2.518, 2.67], [2.518, 2.518, 3.561], [2.518, 5.036, 3.561], [2.518, 0.0, 3.561], [5.036, 2.518, 3.561], [5.036, 5.036, 3.561], [5.036, 0.0, 3.561], [5.027, 3.776, 4.45], [5.029, 1.259, 4.448], [5.026, 6.294, 4.449], [2.526, 6.294, 4.45], [2.527, 3.777, 4.45], [2.528, 1.258, 4.449], [1.259, 3.777, 5.291], [1.258, 6.295, 5.291], [1.26, 1.259, 5.291], [3.777, 3.777, 5.394], [3.779, 1.259, 5.391], [3.776, 6.296, 5.393], [1.26, 5.036, 6.14], [1.26, 2.518, 6.14], [1.26, 7.553, 6.141], [3.778, 2.517, 6.321], [3.777, 7.554, 6.322], [3.776, 5.037, 6.322], [2.427, 5.033, 7.132], [0.092, 5.037, 7.131], [2.429, 2.521, 7.13], [2.428, 7.551, 7.131], [0.091, 7.552, 7.132], [0.092, 2.518, 7.132], [0.449, 6.294, 7.943], [2.068, 1.26, 7.93], [2.071, 6.292, 7.942], [2.072, 3.776, 7.946], [0.45, 3.778, 7.939], [0.448, 1.258, 7.942], [2.497, 6.296, 8.949], [0.023, 6.297, 8.95], [5.061, 3.776, 8.946], [2.499, 3.773, 8.952], [2.496, 1.259, 8.937], [0.03, 1.257, 8.952], [3.016, 1.353, 11.597], [4.28, 3.228, 12.068], [4.285, 7.032, 12.066], [1.742, 3.132, 13.114], [1.741, 7.121, 13.112], [4.187, 5.128, 13.96], [4.222, 1.35, 14.147], [1.755, 1.351, 15.073], [1.774, 5.126, 14.926], [0.337, 3.266, 15.591], [0.338, 6.994, 15.594], [2.922, 3.25, 16.563], [2.921, 7.005, 16.56], [0.399, 1.356, 17.552], [0.409, 5.128, 17.546], [2.856, 1.35, 18.516], [2.858, 5.13, 18.507], [4.271, 3.239, 19.076], [4.272, 7.018, 19.067], [1.685, 3.24, 20.038], [1.694, 7.012, 20.031], [4.208, 1.363, 21.023], [4.207, 5.118, 21.02], [1.756, 1.374, 21.991], [1.757, 5.103, 21.993], [0.319, 3.242, 22.659], [0.339, 7.017, 22.512]]}}, {"contact_face": "(110)", "contact_strains_percent": [-3.6, -3.6], "area_angstrom2": 38.0, "formula": "C132H12Hf16Si16", "electron_barrier_eV": 4.4, "hole_barrier_eV": 0.9, "interface_energy_J_per_m2": 1.97, "k_mesh": [6, 4, 1], "largest_force_eV_per_angstrom": 0.14, "relaxation_settled": true, "thickest_mixed_layer_angstrom": 0.0, "contact_atoms": 32, "contact_atoms_over_3.6_angstrom_from_the_semiconductors": 30, "structure_from_the_learned_potential": {"lattice_angstrom": [[5.035, 0.0, 0.0], [0.0, 7.553, 0.0], [-0.5, -1.858, 37.838]], "species": ["Hf", "Si", "Si", "Hf", "Hf", "Si", "Si", "Hf", "H", "H", "H", "H", "H", "H", "C", "C", "C", "C", "C", "C", "C", "C", "C", "C", "C", "C", "C", "C", "C", "C", "C", "C", "C", "C", "C", "C", "C", "C", "C", "C", "C", "C", "C", "C", "C", "C", "C", "C", "C", "C", "C", "C", "C", "C", "C", "C", "C", "C", "C", "C", "C", "C", "C", "C", "C", "C", "C", "C", "C", "C", "C", "C", "C", "C", "C", "C", "C", "C", "C", "C", "C", "C", "C", "C", "C", "C", "C", "C", "C", "C", "C", "C", "C", "C", "C", "C", "C", "C", "C", "C", "C", "C", "C", "C", "C", "C", "C", "C", "C", "C", "C", "C", "C", "C", "C", "C", "C", "C", "C", "C", "C", "C", "C", "C", "C", "C", "C", "C", "C", "C", "C", "C", "C", "C", "C", "C", "C", "C", "C", "C", "C", "C", "C", "C", "C", "C", "H", "H", "H", "H", "H", "H", "Hf", "Si", "Si", "Hf", "Hf", "Si", "Si", "Hf", "Hf", "Si", "Si", "Hf", "Hf", "Si", "Si", "Hf", "Hf", "Si", "Si", "Hf", "Hf", "Si", "Si", "Hf"], "cartesian_positions_angstrom": [[4.671, 2.117, -14.876], [2.118, 2.892, -14.447], [4.63, 7.191, -14.012], [2.147, 0.382, -13.75], [3.419, 4.99, -13.286], [0.96, 5.841, -12.586], [3.378, 2.428, -12.387], [0.854, 3.288, -12.205], [1.237, 1.224, -9.837], [3.788, 6.288, -9.835], [1.238, 6.284, -9.838], [3.795, 1.26, -9.836], [1.296, 3.801, -9.825], [3.785, 3.784, -9.826], [0.815, 6.288, -8.829], [4.229, 6.288, -8.834], [4.224, 1.254, -8.83], [0.801, 1.25, -8.829], [4.231, 3.772, -8.826], [0.811, 3.77, -8.821], [1.171, 5.031, -8.019], [1.17, 2.507, -8.023], [3.871, 2.514, -8.021], [3.875, 5.029, -8.019], [3.87, -0.007, -8.02], [1.166, -0.006, -8.02], [2.521, 2.515, -7.208], [2.516, -0.001, -7.21], [2.524, 5.032, -7.209], [5.037, 2.515, -7.033], [5.036, 7.542, -7.031], [0.002, 5.03, -7.027], [2.517, 1.257, -6.283], [2.518, 6.294, -6.282], [2.517, 3.773, -6.279], [5.039, 3.772, -6.178], [5.04, 6.287, -6.179], [5.032, 1.253, -6.184], [1.273, 1.258, -5.342], [1.272, 3.772, -5.336], [1.272, 6.292, -5.342], [3.767, 3.774, -5.343], [3.768, 6.291, -5.341], [3.759, 1.256, -5.339], [1.272, 5.034, -4.451], [1.272, 2.512, -4.448], [3.764, 5.03, -4.452], [1.273, -0.002, -4.453], [3.764, -0.002, -4.451], [3.76, 2.517, -4.453], [2.518, 0.0, -3.561], [2.518, 2.518, -3.561], [2.518, 5.036, -3.561], [0.0, 0.0, -3.561], [0.0, 2.518, -3.561], [0.0, 5.036, -3.561], [2.518, 1.259, -2.67], [2.518, 3.777, -2.67], [2.518, 6.294, -2.67], [0.0, 1.259, -2.67], [0.0, 3.777, -2.67], [5.036, 6.294, -2.67], [3.777, 6.294, -1.78], [3.777, 1.259, -1.78], [3.777, 3.777, -1.78], [1.259, 6.294, -1.78], [1.259, 1.259, -1.78], [1.259, 3.777, -1.78], [3.777, 7.553, -0.89], [3.777, 2.518, -0.89], [3.777, 5.036, -0.89], [1.259, 7.553, -0.89], [1.259, 2.518, -0.89], [1.259, 5.036, -0.89], [0.0, 5.036, 0.0], [0.0, 0.0, 0.0], [0.0, 2.518, 0.0], [2.518, 5.036, 0.0], [2.518, 0.0, 0.0], [2.518, 2.518, 0.0], [0.0, 6.294, 0.89], [0.0, 1.259, 0.89], [0.0, 3.777, 0.89], [2.518, 6.294, 0.89], [2.518, 1.259, 0.89], [2.518, 3.777, 0.89], [1.259, 3.777, 1.78], [1.259, 6.294, 1.78], [1.259, 1.259, 1.78], [3.777, 3.777, 1.78], [3.777, 6.294, 1.78], [3.777, 1.259, 1.78], [1.259, 5.036, 2.67], [1.259, 7.553, 2.67], [1.259, 2.518, 2.67], [3.777, 5.036, 2.67], [3.777, 7.553, 2.67], [3.777, 2.518, 2.67], [2.518, 2.518, 3.561], [2.518, 5.036, 3.561], [2.518, 0.0, 3.561], [5.036, 2.518, 3.561], [5.036, 5.036, 3.561], [5.036, 0.0, 3.561], [2.519, 6.292, 4.446], [2.516, 1.257, 4.446], [2.522, 3.78, 4.45], [5.034, 1.261, 4.456], [5.037, 3.778, 4.454], [5.037, 6.292, 4.457], [1.271, 1.259, 5.341], [1.276, 6.292, 5.339], [3.762, 1.254, 5.341], [1.272, 3.774, 5.34], [3.762, 6.295, 5.343], [3.769, 3.778, 5.344], [1.275, -0.003, 6.229], [3.758, -0.001, 6.232], [1.271, 2.517, 6.228], [3.758, 2.516, 6.228], [1.269, 5.035, 6.231], [3.764, 5.036, 6.233], [-0.003, 7.553, 7.069], [-0.003, 2.515, 7.07], [5.034, 5.035, 7.073], [2.518, -0.001, 7.174], [2.517, 5.034, 7.173], [2.514, 2.515, 7.171], [-0.004, 1.257, 7.92], [5.031, 3.776, 7.92], [5.034, 6.295, 7.921], [2.512, 1.258, 8.099], [2.518, 6.296, 8.097], [2.511, 3.771, 8.097], [1.159, 1.257, 8.907], [3.867, 1.259, 8.909], [1.159, 3.771, 8.907], [1.164, 6.299, 8.907], [3.865, 6.299, 8.911], [3.863, 3.768, 8.91], [4.225, 0.0, 9.725], [0.812, 5.034, 9.712], [4.232, 5.037, 9.702], [0.81, 2.514, 9.722], [0.808, 0.004, 9.722], [4.228, 2.514, 9.719], [3.786, 0.014, 10.734], [1.227, -0.004, 10.732], [3.757, 5.011, 10.714], [1.242, 2.52, 10.726], [1.245, 5.04, 10.714], [3.811, 2.514, 10.727], [4.198, 5.559, 13.084], [1.676, 6.423, 13.266], [4.093, 3.008, 13.466], [1.634, 3.86, 14.167], [2.9, 0.917, 14.629], [0.416, 1.662, 14.894], [2.929, 5.96, 15.327], [0.378, 6.737, 15.758], [4.155, 3.814, 16.232], [1.579, 4.598, 16.74], [4.118, 1.31, 16.98], [1.636, 2.077, 17.412], [2.916, 6.71, 17.931], [0.443, 7.482, 18.38], [2.967, 4.184, 18.665], [0.396, 4.968, 19.125], [4.15, 2.029, 19.594], [1.579, 2.81, 20.054], [4.104, 7.067, 20.34], [1.632, 0.283, 20.786], [2.912, 4.917, 21.303], [0.43, 5.685, 21.742], [2.966, 2.398, 21.98], [0.392, 3.182, 22.488]]}, "structure_relaxed_in_r2scan": {"lattice_angstrom": [[5.035, 0.0, 0.0], [0.0, 7.553, 0.0], [-0.368, -1.931, 38.109]], "species": ["Hf", "Si", "Si", "Hf", "Hf", "Si", "Si", "Hf", "H", "H", "H", "H", "H", "H", "C", "C", "C", "C", "C", "C", "C", "C", "C", "C", "C", "C", "C", "C", "C", "C", "C", "C", "C", "C", "C", "C", "C", "C", "C", "C", "C", "C", "C", "C", "C", "C", "C", "C", "C", "C", "C", "C", "C", "C", "C", "C", "C", "C", "C", "C", "C", "C", "C", "C", "C", "C", "C", "C", "C", "C", "C", "C", "C", "C", "C", "C", "C", "C", "C", "C", "C", "C", "C", "C", "C", "C", "C", "C", "C", "C", "C", "C", "C", "C", "C", "C", "C", "C", "C", "C", "C", "C", "C", "C", "C", "C", "C", "C", "C", "C", "C", "C", "C", "C", "C", "C", "C", "C", "C", "C", "C", "C", "C", "C", "C", "C", "C", "C", "C", "C", "C", "C", "C", "C", "C", "C", "C", "C", "C", "C", "C", "C", "C", "C", "C", "C", "H", "H", "H", "H", "H", "H", "Hf", "Si", "Si", "Hf", "Hf", "Si", "Si", "Hf", "Hf", "Si", "Si", "Hf", "Hf", "Si", "Si", "Hf", "Hf", "Si", "Si", "Hf", "Hf", "Si", "Si", "Hf"], "cartesian_positions_angstrom": [[4.592, 2.142, -15.031], [2.039, 2.918, -14.601], [4.563, 7.213, -14.146], [2.085, 0.418, -13.892], [3.352, 4.998, -13.444], [0.918, 5.845, -12.753], [3.326, 2.452, -12.544], [0.809, 3.308, -12.324], [1.241, 1.245, -9.844], [3.798, 6.295, -9.84], [1.233, 6.295, -9.843], [3.799, 1.254, -9.837], [1.271, 3.789, -9.838], [3.791, 3.784, -9.834], [0.811, 6.295, -8.836], [4.225, 6.294, -8.833], [4.222, 1.256, -8.83], [0.807, 1.256, -8.835], [4.22, 3.776, -8.829], [0.808, 3.774, -8.828], [1.17, 5.038, -8.024], [1.17, 2.513, -8.025], [3.868, 2.516, -8.021], [3.87, 5.036, -8.021], [3.867, -0.002, -8.02], [1.167, -0.001, -8.022], [2.52, 2.518, -7.215], [2.516, 0.001, -7.215], [2.519, 5.036, -7.214], [5.036, 2.516, -7.031], [5.036, 7.551, -7.029], [0.001, 5.032, -7.029], [2.517, 1.259, -6.287], [2.518, 6.296, -6.288], [2.519, 3.776, -6.288], [5.036, 3.774, -6.178], [5.037, 6.291, -6.179], [5.035, 1.257, -6.179], [1.272, 1.259, -5.34], [1.275, 3.775, -5.341], [1.273, 6.293, -5.342], [3.763, 3.775, -5.341], [3.763, 6.292, -5.342], [3.763, 1.258, -5.34], [1.271, 5.035, -4.451], [1.272, 2.517, -4.449], [3.764, 5.034, -4.451], [1.274, -0.001, -4.451], [3.762, -0.002, -4.451], [3.762, 2.517, -4.45], [2.518, 0.0, -3.561], [2.518, 2.518, -3.561], [2.518, 5.036, -3.561], [0.0, 0.0, -3.561], [0.0, 2.518, -3.561], [0.0, 5.036, -3.561], [2.518, 1.259, -2.67], [2.518, 3.777, -2.67], [2.518, 6.294, -2.67], [0.0, 1.259, -2.67], [0.0, 3.777, -2.67], [5.036, 6.294, -2.67], [3.777, 6.294, -1.78], [3.777, 1.259, -1.78], [3.777, 3.777, -1.78], [1.259, 6.294, -1.78], [1.259, 1.259, -1.78], [1.259, 3.777, -1.78], [3.777, 7.553, -0.89], [3.777, 2.518, -0.89], [3.777, 5.036, -0.89], [1.259, 7.553, -0.89], [1.259, 2.518, -0.89], [1.259, 5.036, -0.89], [0.0, 5.036, 0.0], [0.0, 0.0, 0.0], [0.0, 2.518, 0.0], [2.518, 5.036, 0.0], [2.518, 0.0, 0.0], [2.518, 2.518, 0.0], [0.0, 6.294, 0.89], [0.0, 1.259, 0.89], [0.0, 3.777, 0.89], [2.518, 6.294, 0.89], [2.518, 1.259, 0.89], [2.518, 3.777, 0.89], [1.259, 3.777, 1.78], [1.259, 6.294, 1.78], [1.259, 1.259, 1.78], [3.777, 3.777, 1.78], [3.777, 6.294, 1.78], [3.777, 1.259, 1.78], [1.259, 5.036, 2.67], [1.259, 7.553, 2.67], [1.259, 2.518, 2.67], [3.777, 5.036, 2.67], [3.777, 7.553, 2.67], [3.777, 2.518, 2.67], [2.518, 2.518, 3.561], [2.518, 5.036, 3.561], [2.518, 0.0, 3.561], [5.036, 2.518, 3.561], [5.036, 5.036, 3.561], [5.036, 0.0, 3.561], [2.515, 6.294, 4.445], [2.515, 1.259, 4.446], [2.516, 3.778, 4.446], [5.034, 1.259, 4.456], [5.036, 3.777, 4.455], [5.035, 6.294, 4.456], [1.271, 1.259, 5.342], [1.272, 6.293, 5.341], [3.759, 1.258, 5.34], [1.272, 3.776, 5.341], [3.76, 6.294, 5.339], [3.761, 3.777, 5.339], [1.272, -0.002, 6.23], [3.762, -0.0, 6.228], [1.271, 2.518, 6.231], [3.761, 2.518, 6.228], [1.274, 5.035, 6.231], [3.761, 5.035, 6.229], [-0.002, 7.553, 7.067], [-0.003, 2.519, 7.068], [5.034, 5.036, 7.068], [2.518, 0.002, 7.174], [2.518, 5.037, 7.178], [2.517, 2.518, 7.175], [0.0, 1.259, 7.916], [5.035, 3.779, 7.92], [5.038, 6.295, 7.919], [2.52, 1.26, 8.104], [2.521, 6.298, 8.103], [2.519, 3.777, 8.104], [1.167, 1.26, 8.908], [3.87, 1.262, 8.911], [1.168, 3.775, 8.909], [1.171, 6.298, 8.909], [3.869, 6.3, 8.912], [3.867, 3.772, 8.914], [4.228, 0.003, 9.722], [0.819, 5.036, 9.716], [4.23, 5.04, 9.714], [0.809, 2.518, 9.719], [0.813, 0.003, 9.718], [4.225, 2.516, 9.725], [3.794, 0.014, 10.732], [1.238, 0.009, 10.724], [3.772, 5.027, 10.728], [1.233, 2.515, 10.727], [1.25, 5.034, 10.72], [3.799, 2.514, 10.73], [4.223, 5.56, 13.155], [1.708, 6.415, 13.379], [4.113, 3.024, 13.586], [1.68, 3.871, 14.274], [2.946, 0.898, 14.72], [0.467, 1.656, 14.974], [2.992, 5.951, 15.43], [0.438, 6.728, 15.861], [4.197, 3.791, 16.34], [1.629, 4.575, 16.834], [4.17, 1.289, 17.071], [1.688, 2.06, 17.541], [2.978, 6.684, 18.025], [0.505, 7.463, 18.49], [3.032, 4.162, 18.772], [0.469, 4.944, 19.231], [4.19, 1.994, 19.704], [1.627, 2.776, 20.164], [4.154, 7.029, 20.446], [1.682, 0.255, 20.911], [2.972, 4.878, 21.394], [0.49, 5.65, 21.865], [3.031, 2.363, 22.102], [0.464, 3.147, 22.596]]}}], "notes_on_the_results": {"notes": ["at hole barriers under 0.59 eV the Fermi level is inside r²SCAN's own valence band, whose holes may hold the barrier up", "the search could add or remove atoms at the chemical potentials given, as if from a reservoir, and the interface energy includes what that gained; had the two crystals been their only source, with pure elements left over, the same cells would give 2.40 J/m², or less if those elements reacted in turn"]}, "run_times": ["structure search with the learned potential PET-MAD, 2 runs (166 to 176 atoms): 944 to 982 s each on 16 vCPUs (AMD EPYC).", "r²SCAN relaxation in our DFT code, 2 runs (166 to 176 atoms): 584 to 615 s each on 16 vCPUs (Intel Xeon).", "r²SCAN single point in our DFT code, 2 runs (166 to 176 atoms): 549 to 692 s each on 16 vCPUs (Intel Xeon)."]}